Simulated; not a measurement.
{"formula": "Bi2Se3", "space_group": "C2/m", "property": "lattice thermal conductivity", "of": {"temperature_K": 300}, "method": {"name": "harmonic phonons by finite displacements in r²SCAN+rVV10", "program": "Our DFT code for the forces and phonopy 4.13 for the interpolation, with our own scripts for the force constants and sums", "known_error": "In our tests of r²SCAN, 11 of 136 crystals with a measured structure had an imaginary mode, and in 7 crystals whose lowest mode was at 20i to 73i cm⁻¹, VASP's lay within 9 cm⁻¹ of it."}, "notes": ["Wavevectors q are in the reciprocal axes of the conventional cell.", "The vibrations are calculated without spin–orbit coupling, which can shift them with such heavy atoms.", "The remaining notes are on the crystal's structure and ground state.", "The ground state's two gaps alone don't show whether spin–orbit coupling has inverted the bands.", "Without spin–orbit coupling, the gap in r²SCAN+rVV10 of a compound of Pb, Bi or Po can be far wider than the real one, as it is in PbTe and Bi₂Te₃.", "With spin–orbit coupling a gap in r²SCAN+rVV10 is usually too narrow, unless the bands are inverted, so it needn't be nearer the real one than the gap without."], "caution": "Some of these results are doubtful; see the notes after them.", "structure": {"cell": {"a": 14.923, "b": 4.044, "c": 9.557, "beta": 93.8}, "sites": [["Bi", "4i", 0.0217, 0, 0.2916], ["Bi", "4i", 0.2331, 0, 0.6989], ["Se", "4i", 0.1705, 0, 0.1391], ["Se", "4i", 0.3597, 0, 0.5049], ["Se", "4i", 0.4323, 0, 0.1439]], "relaxed_in": "r²SCAN+rVV10", "starting_structure": "a calculated one from the Materials Cloud three-dimensional crystals database, as copied in the data set Massive Atomic Diversity"}, "values": {"conductivity_W_per_m_K": null}, "ground_state": {"method": "r²SCAN+rVV10", "program": "our DFT code", "energy_above_hull_meV_per_atom": 62, "magnetic_order": "none"}, "notes_on_the_results": {"notes": ["No conductivity was calculated, since the Boltzmann equation needs every phonon to be real.", "There are imaginary modes at 2 of the 6 wavevectors that were calculated. The lowest calculated mode is 14i cm⁻¹ at q = (1, 0, 1/2). It has 71% of its kinetic energy on Bi and 29% on Se, and moves the atoms mostly along b. Bi moves furthest. So the crystal would probably distort at 0 K, unless zero-point motion prevents it. Heat can make such a structure stable, which harmonic phonons can't show.", "The remaining notes are on the crystal's structure and ground state.", "The crystal lies 62 meV per atom above another structure of this formula, a measured one (COD 9011965) in space group R-3m."]}, "run_times": {"this_property": ["Our DFT code, r²SCAN+rVV10 single point, 83 runs: from 18 s (10 atoms, 240 k-points) to 89 s (20 atoms, 120 k-points) on 16 vCPUs (AMD EPYC), summing to 82 min.", "Our DFT code, r²SCAN DFPT permittivity and Born charges with their ground state (10 atoms, 144 k-points, further k-points of its own for the field's response): 2.1 min on 16 vCPUs (AMD EPYC).", "phonopy, phonon spectrum and thermal properties from given force constants (10 atoms): 4 s on 4 vCPUs (AMD EPYC).", "phonopy, phonon density of states from given force constants (10 atoms): 2 s on 4 vCPUs (AMD EPYC).", "Together these used 22 vCPU-hours."]}}